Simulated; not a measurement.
{"formula": "Hf5TiN5", "space_group": "C2/m", "property": "electric field gradients and quadrupole couplings", "method": {"name": "r²SCAN", "program": "dft", "known_error": "In our tests on 74 crystals, 83 quadrupole couplings of various elements lay typically 10% from the measured ones, and within 25% four times in five, though small ones can be far off."}, "notes": ["The gradients are for atoms at rest. Vzz is the tensor's principal value of largest size. A coupling is the size of eQVzz/h, for the isotope's tabulated quadrupole moment Q (Stone, IAEA, INDC(NDS)-0833, 2021). A site's number counts its element's sites in the structure's order.", "Spin–orbit coupling is left out, which can move the gradients at and beside Hf. In our tests it moved some heavy elements' by next to nothing, and Bi's in Bi₂Se₃ by over half."], "caution": "Some of these results are doubtful; see the notes after them.", "values": {"sites": {"Hf1": {"Vzz_1e21_V_per_m2": 13.5, "asymmetry": 0.47, "isotope": "177Hf", "quadrupole_coupling_size_MHz": 1097, "highest_NQR_line_MHz": 230}, "Hf2": {"Vzz_1e21_V_per_m2": -4.12, "asymmetry": 0.76, "isotope": "177Hf", "quadrupole_coupling_size_MHz": 336, "highest_NQR_line_MHz": 67.5}, "Hf3": {"Vzz_1e21_V_per_m2": -3.49, "asymmetry": 0.6, "isotope": "177Hf", "quadrupole_coupling_size_MHz": 285, "highest_NQR_line_MHz": 58.7}, "Ti": {"Vzz_1e21_V_per_m2": -2.1, "asymmetry": 0.89, "isotope": "49Ti", "quadrupole_coupling_size_MHz": 12.5, "highest_NQR_line_MHz": 2.46}, "N1": {"Vzz_1e21_V_per_m2": 1.84, "asymmetry": 0.34, "Vzz_axis": "along b (towards a neighbouring Ti)", "isotope": "14N", "quadrupole_coupling_size_MHz": 0.908, "highest_NQR_line_MHz": 0.759}, "N2": {"Vzz_1e21_V_per_m2": -0.87, "asymmetry": 0.43, "Vzz_axis": "towards a neighbouring Hf", "isotope": "14N", "quadrupole_coupling_size_MHz": 0.428, "highest_NQR_line_MHz": 0.367}, "N3": {"Vzz_1e21_V_per_m2": 0.97, "asymmetry": 0.65, "Vzz_axis": "along its bonds to Hf and Ti", "isotope": "14N", "quadrupole_coupling_size_MHz": 0.48, "highest_NQR_line_MHz": 0.437}}}, "structure": {"cell": {"a": 9.977, "b": 4.524, "c": 6.31, "beta": 108.8}, "sites": [["Hf", "2a", 0, 0, 0], ["Hf", "4i", 0.3313, 0, 0.1699], ["Hf", "4i", 0.332, 0, 0.6634], ["Ti", "2c", 0, 0, 0.5], ["N", "2d", 0, 0.5, 0.5], ["N", "4i", 0.1643, 0, 0.8279], ["N", "4i", 0.168, 0, 0.3388]], "relaxed_in": "r²SCAN", "starting_structure": "a calculated one from the Alexandria database"}, "ground_state": {"method": "r²SCAN", "program": "dft", "energy_above_hull_meV_per_atom": 71, "magnetic_order": "none"}, "notes_on_the_results": {"notes": ["By Löwdin's projections, N1's p orbital along the axis of Vzz holds 1.39 electrons, and the two across it 1.44 each on average; N2's p orbital along the axis of Vzz holds 1.43 electrons, and the two across it 1.41 each on average; N3's p orbital along the axis of Vzz holds 1.39 electrons, and the two across it 1.42 each on average. These counts move charge from anions to cations, so they compare only between sites with like neighbours, and to about 0.03 electron. In our tests an imbalance of under 0.2 electron followed the gradient poorly.", "At Hf1, Hf2, Hf3 and Ti, a coarser mesh of k-points may change the gradient by up to a quarter, or by 0.04 × 10²¹ V/m² where it is small.", "Where the asymmetry is near 1, Vzz's sign and axis say little."]}, "run_times": {"this_property": ["r²SCAN single point with electric field gradients, 2 runs (11 atoms): 12 s (672 k-points) and 27 s (1,470 k-points) on 16 vCPUs (AMD EPYC).", "r²SCAN single point (11 atoms, 672 k-points): 22 s on 16 vCPUs (AMD EPYC).", "Together these used 16 vCPU-minutes."]}}